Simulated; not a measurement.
{"formula": "Ba3LuRu2O9", "space_group": "P6_3/mmc", "property": "orbital make-up of the electronic states", "method": {"name": "r²SCAN, with Löwdin's projections of the states", "program": "our DFT code", "known_error": "In our tests on 61 crystals, our DFT code and VASP agreed within 0.05 eV on a centre and 1 point on a share nine times in ten, but another choice of orbitals often changes a share by 10 to 60% of itself, and typically moves a centre by 0.1 eV, or by 0.3 for an early metal's d and 0.7 for a metal's p."}, "notes": ["Our DFT code projects the states on free atoms' orbitals, made orthogonal by Löwdin's method, and our own script averages over energy, so counts and shares are approximate.", "A shell's centre is the mean energy of the middle 80% of its filled states, over all its element's atoms, and its marks are the means around their 10% and 90% points. Its count includes its share of the bonds, so a formally empty shell has one too.", "What a shell has below the lowest energy that is counted, as in the 2s bands of N, O and F, is left out, so its count can be short.", "Energies are from the valence-band top, and states are counted down to −12 eV, or −17 for Ba 5p. A shell may have gaps between its marks, so its centre is a mean and needn't be a level. Weight in a distant band can pull a mark far out, and the centre too.", "The shares of the highest filled and the lowest empty state are means over any states that are degenerate with them. Those within 0.3 eV can differ, since a flatter band nearby can outweigh that state.", "The rest of the states lies in shells that aren't named, such as most elements' outer s, or in no orbital, as between the atoms. Most metals' empty p shells aren't projected on, so their neighbours' counts and shares take in part of that weight.", "The empty d shell of Ba is projected on for the shares, and not for the counts.", "The d shells of Ba and Lu are wide enough to take in part of the neighbours' states, so their weight in the filled states can be too high.", "r²SCAN puts Lu's filled 4f levels too high, so their centre is too shallow.", "These states are calculated without spin–orbit coupling, which would split Ba 5p and Lu 4f.", "The remaining notes are on the crystal's structure and ground state.", "r²SCAN can choose the wrong magnetic order, or give one to a crystal that really has none."], "caution": "The crystal's structure or ground state is in some doubt; see the notes after the results.", "values": {"filled_shells": {"Ba 5p": {"electrons_per_atom": 5.9, "centre_eV": -12.05, "lower_mark_eV": -12.3, "upper_mark_eV": -11.1}, "Lu 5d": {"electrons_per_atom": 1.3, "centre_eV": -3.89, "lower_mark_eV": -6.1, "upper_mark_eV": -1.7}, "Lu 4f": {"electrons_per_atom": 14.0, "centre_eV": -2.9, "lower_mark_eV": -3.4, "upper_mark_eV": -2.2}, "Ru 4d": {"electrons_per_atom": 5.7, "centre_eV": -4.39, "lower_mark_eV": -6.4, "upper_mark_eV": -0.6}, "O 2p": {"electrons_per_atom": 5.0, "centre_eV": -3.45, "lower_mark_eV": -5.9, "upper_mark_eV": -1.6}}, "shares_within_0.3_eV_of_the_valence_band_top_percent": {"Ru 4d": 54, "O 2p": 39, "Ba 5d": 3, "Lu 5d": 1, "Lu 4f": 1, "the rest": 2}, "shares_within_0.3_eV_of_the_conduction_band_bottom_percent": {"Ru 4d": 67, "O 2p": 26, "Ba 5d": 3, "Lu 5d": 2, "the rest": 2}, "shares_of_the_highest_filled_state_percent": {"O 2p": 48, "Ru 4d": 46, "Ba 5d": 2, "Lu 5d": 1, "the rest": 2}, "shares_of_the_lowest_empty_state_percent": {"Ru 4d": 70, "O 2p": 23, "Lu 5d": 4, "Ba 5d": 2, "the rest": 1}}, "structure": {"cell": {"a": 5.881, "c": 14.334}, "sites": [["Ba", "2b", 0, 0, 0.25], ["Ba", "4f", "1/3", "2/3", 0.0959], ["Lu", "2a", 0, 0, 0], ["Ru", "4f", "1/3", "2/3", 0.6608], ["O", "6h", 0.5111, 0.0222, 0.25], ["O", "12k", 0.1742, 0.3484, 0.587]], "relaxed_in": "r²SCAN", "starting_structure": "a calculated one from the Materials Project"}, "ground_state": {"method": "r²SCAN", "program": "our DFT code", "energy_above_hull_meV_per_atom": 0, "magnetic_order": "antiferromagnetic"}, "notes_on_the_results": {"notes": ["The highest energy at which Ba 5p holds most of the states is −11.75 eV, and the next band begins 5.00 eV above that.", "The remaining notes are on the crystal's structure and ground state.", "Without a U, the gap in r²SCAN of a compound with moments on an open d shell can be several times too narrow.", "The ground state leaves out spin–orbit coupling, which is strong on Ru, and can change or remove the moments, and with them the order and any gap."]}, "run_times": {"this_property": ["Our DFT code, r²SCAN single point with density of states, 2 runs (30 atoms, 108 k-points, 484-point k-mesh for the density of states, spin-polarised): 2.9 to 3.3 min each on 16 vCPUs (AMD EPYC).", "Of these, the runs added for the analysis of the shells (methods run: r²SCAN) used 47 vCPU-minutes.", "Of these, the runs added for the analysis of the band edges (methods run: r²SCAN) used 52 vCPU-minutes.", "A calculation may also rest on runs that weren't added for it."]}}